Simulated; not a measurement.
{"material": "amorphous SiO₂/largely crystalline HfO₂ with an oxide layer of 75% Tb and 25% Ti", "family": "dipole layers between amorphous silica and largely crystalline hafnia", "design": {"dopant": "Ti", "codopant": "Tb", "share": 75}, "added_cations_1e14_per_cm2": {"Tb": 5.44, "Ti": 1.81}, "method": "Learned potentials made this structure. NEP89 quenched the two films, and PET-MAD relaxed them, and then, with every mass set to 25 u, melted the middle of the stack at 5000 K, held it at 3200 K for 4.5 ps, cooled it to 1400 K in 9 ps and then to 100 K, and relaxed it. r²SCAN in our DFT code at 500 eV (PAW, Γ point, dipole correction) then relaxed it for up to 12 steps, towards 0.12 eV/Å. Atoms tagged 0 stayed where the potentials put them, and those tagged 2 moved as one body. The undoped stacks' and crystalline oxides' values were calculated beforehand in our DFT code, with the same PAW files. A threshold shift is the vacuum step of a blank, which is the same stack with a layer of HfO₂, less this stack's. The learned potential is poor for open 4f shells, so it melted Y in place of Tb, and only the DFT relaxation tells the two apart. There Tb is trivalent, with its 4f electrons held in the core, so their levels are left out of the gap.", "check_against_measurements": "This method missed its check: for six elements, differences between mean shifts were 0.32 V off, where 0.25 was allowed and predicting no change gives 0.44. That supports a large change's direction, and not its size. The other quantities are unchecked. No measured shift was compared for Tb. Measured with Ti alone, in other stacks: about +0.25 V for 1 nm of its oxide (Maeng et al., Applied Physics Letters 96, 082905, 2010).", "limits": "There is no silicon channel, gate metal or fixed charge, and the layer was put at the interface by hand. The potentials have no explicit long-range electrostatics. PET-MAD's energies favour large dipoles more than r²SCAN's do, so it probably exaggerates differences between layers. The slab's free faces can set its gap. The melt's height is fixed by an assumed volume for each oxide, which the added thickness mostly repeats.", "note": "This is one small glass. Its step scatters from glass to glass by 0.6 to 1.2 V, depending on the layer, so only the mean of many is a prediction. A state's shares are as our DFT code divides it among the atoms, and another division would give other shares.", "caution": "Some of these results are doubtful; see the notes after them.", "zero_of_the_shifts": "The blank only adds HfO₂ to HfO₂, which should shift nothing, yet its vacuum step lies 0.26 ± 0.05 V from that of the stack with no layer, for an unknown cause. So the zero of these shifts is unsure by about that much, and those from the blank were mostly more negative than the measured ones. This layer's mean shift is negative from the blank and positive from the stack with no layer, so the calculation doesn't show which way it moves a threshold.", "threshold_shift_of_all_cells_V": {"mean": -0.257, "standard_error": 0.068, "cells": 128, "mean_from_the_stack_with_no_layer": 0.008}, "r2SCAN": {"vacuum_step_hafnia_less_silica_eV": -0.395, "slab_gap_eV": 2.882, "highest_filled_state_shares": {"Si": 0.0, "O": 0.94, "Hf": 0.05, "Ti": 0.0, "Tb": 0.0}, "lowest_empty_state_shares": {"Si": 0.01, "O": 0.22, "Hf": 0.01, "Ti": 0.74, "Tb": 0.02}, "threshold_shift_V": -1.231, "largest_force_left_eV_per_angstrom": 0.09, "dopants": {"Tb": {"effective_coordination_number": 5.52, "oxygen_bond_angstrom": 2.273, "share_of_its_oxygens_on_Si": 0.32, "share_of_its_oxygens_on_Hf": 0.68}, "Ti": {"effective_coordination_number": 4.57, "oxygen_bond_angstrom": 1.886, "share_of_its_oxygens_on_Si": 0.5, "share_of_its_oxygens_on_Hf": 0.4}}, "Si_O_Si_bridges": 42, "oxygens_on_one_Si": 12, "O_O_bonds": 0}, "structure_from_the_learned_potentials": {"cell_angstrom": [10.5, 10.5, 29.0], "elements": "Si Si O O Si O O Si O Si Si Si O O O O Si Si O O O O Si O O O O O Si O Si O O O O O Si O Si O Si O O O O O O O O O Si O Si Si Si Si O Si O O O O O Si Si O O O O O O Si O O O O O O Hf O O O O O Hf O O Hf O Hf O O Hf O O O Hf Hf O Hf Hf O O Hf O O O O Hf Hf O Hf Hf Hf O O O O Hf O O O O O O O Hf O Hf Hf O O Hf O O O O Hf Hf Hf O Hf O O Ti O Tb O Tb Tb O O O O O O O O Tb O O Ti Tb Tb O", "tags": "100111101110010111010010101001011010100111000111111010001110000100111010112212212112222221111121121222211212222121211112221111112122212121211122111111111111111111111", "positions_angstrom": [[8.124, 4.886, 14.175], [10.06, 7.42, 6.253], [2.42, 7.739, 7.391], [3.671, 8.134, 9.761], [9.404, 10.171, 13.548], [0.428, 3.359, 9.318], [6.367, 5.587, 10.296], [6.4, 3.985, 6.799], [6.66, 0.401, 10.927], [2.676, 1.455, 11.863], [9.212, 2.521, 12.989], [7.18, 6.887, 5.947], [9.618, 8.591, 7.305], [2.577, 3.063, 12.014], [2.889, 2.609, 8.316], [0.744, 9.253, 9.852], [9.605, 2.996, 10.144], [7.314, 4.428, 9.598], [6.654, 5.325, 5.857], [1.497, 5.091, 13.169], [2.307, 5.9, 5.596], [6.117, 7.909, 5.216], [5.366, 4.376, 10.881], [0.992, 3.598, 6.79], [4.042, 4.343, 9.969], [8.722, 7.001, 5.387], [0.327, 7.07, 11.676], [6.251, 1.048, 8.363], [8.091, 9.01, 7.67], [5.032, 4.236, 12.442], [3.432, 8.661, 8.242], [1.898, 0.917, 10.542], [4.237, 1.079, 11.594], [0.709, 1.144, 8.237], [6.393, 3.225, 10.283], [4.889, 4.062, 7.369], [0.357, 6.234, 13.114], [2.571, 5.163, 8.07], [4.986, 8.916, 5.841], [2.316, 8.743, 11.923], [1.523, 0.09, 9.201], [10.406, 9.475, 12.442], [0.806, 8.001, 5.349], [0.138, 6.085, 7.014], [6.625, 2.439, 6.218], [5.977, 0.526, 13.466], [8.633, 1.756, 9.642], [9.399, 5.632, 13.486], [10.069, 2.788, 11.672], [8.795, 4.401, 10.171], [3.75, 8.09, 11.375], [2.778, 10.134, 8.234], [0.764, 8.617, 11.361], [1.266, 2.675, 8.124], [3.678, 4.028, 8.436], [6.469, 0.862, 6.738], [3.996, 6.692, 12.097], [5.474, 0.135, 11.964], [7.89, 3.468, 13.261], [7.447, 4.266, 7.999], [7.717, 10.283, 6.682], [4.834, 8.659, 7.447], [3.55, 8.438, 5.154], [7.382, 0.672, 9.518], [1.484, 5.181, 6.844], [7.299, 7.582, 7.432], [2.138, 0.814, 13.244], [7.98, 9.683, 9.138], [8.717, 0.994, 12.907], [5.354, 0.035, 5.814], [4.988, 9.048, 11.951], [2.321, 7.546, 5.777], [5.017, 7.913, 20.023], [3.694, 5.791, 14.716], [3.644, 4.428, 23.794], [6.089, 7.923, 23.842], [5.789, 3.0, 16.882], [6.409, 6.171, 22.03], [7.526, 0.923, 22.31], [7.838, 6.394, 18.031], [3.688, 6.168, 21.834], [7.828, 1.177, 19.997], [2.422, 5.985, 18.024], [8.943, 9.67, 21.833], [7.526, 4.422, 22.316], [8.897, 7.923, 23.791], [3.643, 0.924, 23.785], [2.278, 7.92, 22.312], [6.084, 0.918, 23.835], [9.152, 2.414, 16.124], [2.519, 7.86, 20.135], [1.989, 8.084, 16.499], [6.471, 7.804, 18.619], [2.466, 0.376, 16.084], [8.891, 0.925, 23.786], [3.742, 8.747, 14.66], [1.342, 4.115, 18.293], [10.191, 6.17, 23.419], [0.491, 2.214, 19.335], [2.278, 4.422, 22.316], [4.942, 9.668, 23.414], [6.408, 2.673, 22.028], [1.163, 9.671, 22.032], [2.109, 6.194, 15.786], [3.112, 9.718, 18.235], [6.088, 4.418, 23.846], [8.274, 2.755, 17.905], [8.936, 2.676, 21.834], [4.94, 6.169, 23.422], [2.274, 0.923, 22.314], [3.687, 2.679, 21.835], [8.976, 6.186, 19.707], [7.529, 7.92, 22.315], [3.864, 2.745, 19.786], [1.158, 6.17, 22.025], [5.714, 9.601, 18.107], [10.087, 4.552, 19.069], [5.113, 1.181, 19.597], [9.111, 2.706, 19.779], [8.895, 4.428, 23.792], [3.69, 9.668, 21.829], [1.157, 2.671, 22.024], [2.635, 0.857, 20.152], [10.428, 7.189, 19.0], [0.435, 2.073, 16.861], [2.456, 4.421, 20.125], [1.583, 0.886, 18.225], [10.346, 0.029, 14.793], [10.19, 9.67, 23.421], [3.83, 6.15, 19.613], [0.839, 7.918, 23.842], [0.834, 0.923, 23.843], [4.94, 2.671, 23.42], [7.689, 7.781, 20.189], [0.838, 4.419, 23.842], [7.785, 4.392, 20.139], [3.647, 7.922, 23.784], [4.243, 9.844, 19.858], [10.188, 2.671, 23.418], [4.135, 9.651, 16.388], [1.225, 4.494, 16.261], [1.43, 8.206, 18.457], [6.414, 9.669, 22.022], [8.937, 6.173, 21.833], [3.242, 4.414, 13.086], [6.788, 5.73, 14.196], [1.703, 2.169, 15.015], [5.172, 6.398, 18.014], [5.204, 7.171, 13.964], [6.639, 1.184, 18.026], [2.839, 2.678, 18.058], [3.554, 3.21, 14.455], [10.148, 2.725, 14.29], [0.411, 9.871, 18.38], [5.286, 0.659, 15.888], [0.863, 7.195, 14.346], [8.326, 4.217, 15.658], [7.826, 0.911, 15.904], [5.596, 2.633, 14.825], [8.14, 9.243, 13.948], [4.998, 4.371, 19.6], [6.818, 10.125, 14.928], [1.674, 9.35, 14.398], [6.614, 4.587, 18.042], [6.077, 8.658, 15.626]]}, "structure_after_r2SCAN": {"cell_angstrom": [10.5, 10.5, 29.0], "elements": "Si Si O O Si O O Si O Si Si Si O O O O Si Si O O O O Si O O O O O Si O Si O O O O O Si O Si O Si O O O O O O O O O Si O Si Si Si Si O Si O O O O O Si Si O O O O O O Si O O O O O O Hf O O O O O Hf O O Hf O Hf O O Hf O O O Hf Hf O Hf Hf O O Hf O O O O Hf Hf O Hf Hf Hf O O O O Hf O O O O O O O Hf O Hf Hf O O Hf O O O O Hf Hf Hf O Hf O O Ti O Tb O Tb Tb O O O O O O O O Tb O O Ti Tb Tb O", "tags": "100111101110010111010010101001011010100111000111111010001110000100111010112212212112222221111121121222211212222121211112221111112122212121211122111111111111111111111", "positions_angstrom": [[8.155, 4.98, 14.126], [10.06, 7.42, 6.253], [2.42, 7.739, 7.391], [3.664, 8.132, 9.752], [9.378, 10.233, 13.519], [0.432, 3.381, 9.297], [6.383, 5.64, 10.244], [6.4, 3.985, 6.799], [6.676, 0.435, 10.91], [2.698, 1.562, 11.822], [9.218, 2.585, 12.956], [7.18, 6.887, 5.947], [9.618, 8.591, 7.305], [2.645, 3.172, 11.958], [2.889, 2.609, 8.316], [0.746, 9.297, 9.845], [9.606, 3.03, 10.119], [7.334, 4.468, 9.588], [6.654, 5.325, 5.857], [1.531, 5.163, 13.15], [2.307, 5.9, 5.596], [6.117, 7.909, 5.216], [5.393, 4.435, 10.853], [0.992, 3.598, 6.79], [4.067, 4.376, 9.949], [8.722, 7.001, 5.387], [0.353, 7.125, 11.652], [6.251, 1.048, 8.363], [8.091, 9.01, 7.67], [5.092, 4.332, 12.416], [3.432, 8.661, 8.242], [1.915, 0.984, 10.515], [4.248, 1.141, 11.54], [0.709, 1.144, 8.237], [6.419, 3.273, 10.286], [4.889, 4.062, 7.369], [0.394, 6.31, 13.098], [2.571, 5.163, 8.07], [4.986, 8.916, 5.841], [2.319, 8.817, 11.906], [1.538, 0.117, 9.205], [10.395, 9.539, 12.415], [0.806, 8.001, 5.349], [0.138, 6.085, 7.014], [6.625, 2.439, 6.218], [5.972, 0.597, 13.424], [8.637, 1.787, 9.608], [9.434, 5.699, 13.429], [10.079, 2.835, 11.638], [8.819, 4.448, 10.141], [3.743, 8.143, 11.365], [2.778, 10.134, 8.234], [0.763, 8.674, 11.354], [1.266, 2.675, 8.124], [3.678, 4.028, 8.436], [6.469, 0.862, 6.738], [3.99, 6.746, 12.086], [5.474, 0.194, 11.935], [7.901, 3.545, 13.227], [7.447, 4.266, 7.999], [7.717, 10.283, 6.682], [4.834, 8.659, 7.447], [3.55, 8.438, 5.154], [7.399, 0.689, 9.508], [1.484, 5.181, 6.844], [7.299, 7.582, 7.432], [2.134, 0.951, 13.201], [7.99, 9.693, 9.132], [8.717, 1.064, 12.865], [5.354, 0.035, 5.814], [4.988, 9.106, 11.902], [2.321, 7.546, 5.777], [5.034, 8.075, 19.915], [3.738, 5.933, 14.685], [3.673, 4.636, 23.693], [6.118, 8.13, 23.741], [5.83, 3.108, 16.8], [6.438, 6.378, 21.929], [7.554, 1.13, 22.208], [7.854, 6.567, 17.916], [3.717, 6.375, 21.732], [7.848, 1.381, 19.929], [2.447, 6.157, 17.921], [8.971, 9.878, 21.732], [7.555, 4.63, 22.215], [8.925, 8.131, 23.689], [3.672, 1.131, 23.684], [2.306, 8.127, 22.21], [6.113, 1.126, 23.734], [9.17, 2.519, 16.07], [2.52, 8.045, 20.028], [2.11, 8.268, 16.407], [6.478, 7.971, 18.489], [2.486, 0.526, 15.997], [8.919, 1.132, 23.685], [3.82, 8.935, 14.559], [1.358, 4.29, 18.229], [10.219, 6.378, 23.318], [0.518, 2.418, 19.248], [2.306, 4.63, 22.215], [4.971, 9.876, 23.312], [6.436, 2.88, 21.926], [1.191, 9.879, 21.93], [2.163, 6.328, 15.758], [3.105, 9.912, 18.171], [6.117, 4.625, 23.744], [8.314, 2.902, 17.827], [8.965, 2.884, 21.732], [4.968, 6.377, 23.32], [2.303, 1.13, 22.213], [3.716, 2.886, 21.734], [8.988, 6.394, 19.59], [7.558, 8.128, 22.214], [3.883, 2.92, 19.69], [1.187, 6.378, 21.923], [5.691, 9.78, 18.051], [10.1, 4.737, 18.984], [5.129, 1.364, 19.53], [9.138, 2.914, 19.698], [8.923, 4.636, 23.69], [3.719, 9.876, 21.728], [1.186, 2.879, 21.923], [2.652, 1.059, 20.062], [10.439, 7.326, 18.768], [0.448, 2.192, 16.78], [2.473, 4.614, 20.026], [1.594, 1.061, 18.166], [10.315, 0.089, 14.763], [10.218, 9.878, 23.319], [3.854, 6.333, 19.519], [0.868, 8.126, 23.74], [0.862, 1.13, 23.742], [4.968, 2.879, 23.319], [7.704, 7.98, 20.061], [0.866, 4.626, 23.74], [7.801, 4.6, 20.025], [3.675, 8.129, 23.683], [4.267, 10.016, 19.771], [10.217, 2.879, 23.317], [4.119, 9.786, 16.332], [1.28, 4.62, 16.175], [1.442, 8.393, 18.35], [6.442, 9.877, 21.921], [8.965, 6.38, 21.732], [3.296, 4.546, 13.037], [6.834, 5.841, 14.123], [1.755, 2.359, 14.97], [5.173, 6.562, 17.906], [5.252, 7.305, 13.927], [6.676, 1.32, 17.976], [2.852, 2.848, 17.96], [3.631, 3.36, 14.397], [10.16, 2.816, 14.238], [0.41, 10.048, 18.292], [5.302, 0.768, 15.817], [0.888, 7.29, 14.314], [8.352, 4.334, 15.608], [7.829, 1.032, 15.821], [5.681, 2.725, 14.731], [8.098, 9.318, 13.898], [5.009, 4.549, 19.503], [6.807, 10.21, 14.923], [1.692, 9.48, 14.338], [6.634, 4.742, 17.954], [6.116, 8.746, 15.685]]}, "notes_on_the_results": {"known_limit": "Where our DFT code holds a lanthanide's 4f shell in the core, it uses pslibrary's PAW files with an added f projector. That projector was set by agreement with VASP, so a repeat in VASP isn't wholly independent. "}, "run_times": ["melt and quench of 2 cells with the learned potential PET-MAD, 64 runs (165 atoms): 2,053 to 5,616 s each on 4 vCPUs (AMD EPYC, Intel Xeon).", "r²SCAN relaxation in our DFT code, 128 runs (165 atoms): 130 to 933 s each on 16 vCPUs (AMD EPYC, Intel Xeon).", "HSE06 single point in our DFT code, 4 runs (165 atoms): 661 to 766 s each on 16 vCPUs (AMD EPYC)."]}